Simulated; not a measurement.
{"formula": "CeSiO4", "space_group": "I4_1/amd", "property": "Seebeck coefficient against doping and temperature", "of": {"carriers": "electrons"}, "method": {"name": "Boltzmann equation at a constant relaxation time, on r²SCAN's bands with spin–orbit coupling", "program": "The DFT code and BoltzTraP2 26.3.1", "known_error": "In our only tests with gaps over 1 eV in r²SCAN, on three oxides and TiCoSb, whose gaps reach 2.2 eV, it fell short of all 14 measured coefficients, typically by a third."}, "notes": ["BoltzTraP2 interpolated the bands from 215 k-points that symmetry leaves distinct, and misses further points near the edges by about 1 meV.", "Each mass is that of one parabolic band with as many electrons and the same conductivity or Seebeck coefficient.", "The values without an axis are for grains of all orientations side by side.", "While one sign of carrier conducts, the coefficient depends on how the relaxation time changes with energy, and not on its length. The second set of values has scattering in proportion to the density of states, which in doped crystals missed measurements by more, nearly always falling short, and sometimes had the wrong sign.", "Doping only moves the Fermi level in the static crystal's bands, which is crude at 10²¹ per cm³. Phonon drag and polarons are left out, and whether the crystal can be so doped or so heated isn't calculated.", "The remaining notes are on the crystal's structure and ground state.", "The gap in r²SCAN is typically 20 to 30% too narrow, by our tests."], "caution": "Some of these results are doubtful; see the notes after them.", "values": {"net_doping_per_cm3": [1e+18, 1e+19, 1e+20, 1e+21], "seebeck_coefficient_microvolt_per_K": {"300 K": [-852, -653, -455, -256], "600 K": [-899, -701, -502, -303], "900 K": [-432, -721, -528, -329]}, "seebeck_coefficient_with_scattering_by_density_of_states_microvolt_per_K": {"300 K": [-810, -611, -413, -216], "600 K": [-880, -682, -484, -286], "900 K": [374, -689, -519, -321]}, "seebeck_coefficient_by_axis_microvolt_per_K": {"a": {"300 K": [-848, -650, -451, -253], "600 K": [-894, -696, -498, -298], "900 K": [-418, -717, -525, -326]}, "c": {"300 K": [-869, -670, -472, -274], "600 K": [-918, -719, -521, -322], "900 K": [-486, -736, -542, -343]}}, "conductivity_over_relaxation_time_1e18_per_ohm_m_s": {"300 K": [0.00097, 0.0097, 0.096, 0.92], "600 K": [0.00048, 0.0048, 0.048, 0.46], "900 K": [0.0004, 0.0031, 0.031, 0.3]}, "conductivity_over_relaxation_time_by_axis_1e18_per_ohm_m_s": {"a": {"300 K": [0.0012, 0.012, 0.12, 1.1], "600 K": [0.00058, 0.0058, 0.058, 0.56], "900 K": [0.00048, 0.0036, 0.036, 0.35]}, "c": {"300 K": [0.00049, 0.0049, 0.049, 0.47], "600 K": [0.00028, 0.0028, 0.028, 0.28], "900 K": [0.00025, 0.002, 0.02, 0.19]}}, "undoped_seebeck_coefficient_microvolt_per_K": {"900 K": 1006}, "undoped_seebeck_coefficient_with_scattering_by_density_of_states_microvolt_per_K": {"900 K": 1031}, "undoped_seebeck_coefficient_by_axis_microvolt_per_K": {"a": {"900 K": 1005}, "c": {"900 K": 1013}}, "undoped_conductivity_over_relaxation_time_1e18_per_ohm_m_s": {"900 K": 0.001}, "undoped_conductivity_over_relaxation_time_by_axis_1e18_per_ohm_m_s": {"a": {"900 K": 0.0013}, "c": {"900 K": 0.00059}}, "undoped_carriers_of_each_sign_per_cm3": {"900 K": 9e+16}, "fermi_level_above_the_conduction_band_bottom_eV": {"300 K": [-0.21, -0.15, -0.09, -0.03], "600 K": [-0.48, -0.36, -0.24, -0.11], "900 K": [-0.75, -0.57, -0.39, -0.21]}, "conductivity_mass_in_electron_masses": {"300 K": [29, 29, 29, 31], "600 K": [58, 59, 59, 61], "900 K": [92, 92, 92, 94]}, "seebeck_mass_in_electron_masses": {"300 K": [16, 16, 16, 15], "600 K": [12, 12, 12, 11], "900 K": [9.4, 9.4, 9.4, 9.2]}, "highest_power_factor_over_relaxation_time_1e10_W_per_m_K2_s": {"300 K": 6.0, "600 K": 4.3, "900 K": 3.2}, "doping_at_that_power_factor_per_cm3": {"300 K": 1e+21, "600 K": 1e+21, "900 K": 1e+21}, "seebeck_coefficient_at_that_power_factor_microvolt_per_K": {"300 K": -256, "600 K": -303, "900 K": -329}, "gap_of_these_bands_eV": 1.74}, "structure": {"origin_choice": 2, "cell": {"a": 6.996, "c": 6.234}, "sites": [["Ce", "4a", 0, 0.75, 0.125], ["Si", "4b", 0, 0.25, 0.375], ["O", "16h", 0, 0.0712, 0.2066]], "relaxed_in": "r²SCAN", "starting_structure": "a measured one from the Crystallography Open Database"}, "ground_state": {"method": "r²SCAN", "program": "dft", "energy_above_hull_meV_per_atom": 22, "magnetic_order": "none"}, "notes_on_the_results": {"notes": ["The undoped crystal's own electrons and holes change the coefficient by 10 μV/K or more up to 10¹⁸ per cm³ at 900 K, and the second set's often at heavier doping and lower temperature too. Those values hang on the gap, and on giving electrons and holes the same relaxation time. r²SCAN usually makes a gap too narrow. HSE06 gives these bands a gap of 3.09 eV.", "The electrons are so heavy that they may hop rather than move in bands, which the calculation assumes.", "The bands have a gap of 1.74 eV, against a gap of 1.85 eV without spin–orbit coupling. r²SCAN puts empty f bands too low and filled ones too high, so these results would be unreliable if the narrow f bands of Ce lay near a band edge, which this calculation doesn't tell.", "Within 0.3 eV of their bottom, the conduction bands have minima at the zone-boundary point k = (1, 0, 0) (one valley, shared by 2 bands), at the zone-boundary point k = (0.5, 0.5, 0.5) (one valley, 0.14 eV higher), at a point near k = (0, 0, 0.76) (2 valleys, 0.21 eV higher), at the zone-boundary point k = (1, 0, 0) (one valley, 0.24 eV higher) and further off at other points. Here k is in the reciprocal axes of the conventional cell. Valleys with a barrier of under 15 meV between them count as one.", "The electrons are so heavy that their band is probably the f band of Ce, so these values are unreliable.", "The undoped values hang on the gap, and the coefficient above all on the assumption that electrons and holes have the same relaxation time. At 900 K they hold only for a perfect crystal, since a real one's defects can outnumber so few carriers. At 900 K the coefficient can be tens of μV/K off, since the sums count no state over 18 kT from the Fermi level. At 300 and 600 K the gap is too wide for the sums to give them.", "The highest power factor is sought among the dopings of 10¹⁷ to 10²¹ per cm³ that give the coefficient the carriers' own sign, and leave the Fermi level within 0.5 eV of the gap. At 300, 600 and 900 K it is still rising at one of those limits."]}, "run_times": {"this_property": ["r²SCAN+SOC single point with band energies, 3 runs (12 atoms, 4×4×4 k-mesh): from 10 s (bands at 36 k-points) to 24 s (bands at 142 k-points) on 16 vCPUs (AMD EPYC), summing to 50 s.", "BoltzTraP2, band interpolation and Boltzmann transport (12 atoms, 22 bands, 215 irreducible k-points): 9 s on 4 vCPUs (AMD EPYC).", "BoltzTraP2, band interpolation and search for valleys (12 atoms, 22 bands, 215 irreducible k-points): 3 s on 4 vCPUs (AMD EPYC).", "Together these used 14 vCPU-minutes."]}}